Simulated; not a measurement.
{"formula": "Sr4Fe3O10", "space_group": "P-1", "property": "orbital make-up of the electronic states", "method": {"name": "r²SCAN+U (U = 2.5 eV on Fe), with Löwdin's projections of the states", "program": "our DFT code", "known_error": "In our tests on eleven compounds of Cr to Ni, VASP's U, which acts on other orbitals than our DFT code's, gave the d states 1 to 9 points more of the valence edge, in one made the lowest empty state another band's, and moved the d states' centre up by up to 0.4 eV and the anion's p down by up to 0.6 in the five where those were compared, while another choice of orbitals often changes a share by 10 to 60% of itself."}, "notes": ["Our DFT code projects the states on free atoms' orbitals, made orthogonal by Löwdin's method, and our own script averages over energy, so counts and shares are approximate.", "A shell's centre is the mean energy of the middle 80% of its filled states, over all its element's atoms, and its marks are the means around their 10% and 90% points. Its count includes its share of the bonds, so a formally empty shell has one too.", "What a shell has below the lowest energy that is counted, as in the 2s bands of N, O and F, is left out, so its count can be short.", "Energies are from the valence-band top, and states are counted down to −12 eV. A shell may have gaps between its marks, so its centre is a mean and needn't be a level. Weight in a distant band can pull a mark far out, and the centre too.", "The U lowers the filled states of the shell that it acts on and raises the empty ones, so these figures depend on its size.", "The shares of the highest filled and the lowest empty state are means over any states that are degenerate with them. Those within 0.3 eV can differ, since a flatter band nearby can outweigh that state.", "The rest of the states lies in shells that aren't named, such as most elements' outer s, or in no orbital, as between the atoms. Most metals' empty p shells aren't projected on, so their neighbours' counts and shares take in part of that weight.", "The empty d shell of Sr is projected on for the shares, and not for the counts.", "The d shell of Sr is wide enough to take in part of the neighbours' states, so its weight in the filled states can be too high.", "The remaining notes are on the crystal's structure and ground state.", "In our tests on oxides, the gap in r²SCAN with a U missed measured ones by 0.5 eV on average, and was about as often too wide as too narrow.", "r²SCAN+U can choose the wrong magnetic order, or give one to a crystal that really has none."], "caution": "The crystal's structure or ground state is in some doubt; see the notes after the results.", "structure": {"cell": {"a": 7.547, "b": 7.79, "c": 8.959, "alpha": 64.08, "beta": 89.27, "gamma": 89.2}, "sites": [["Sr", "2i", -0.0003, 0.401, 0.2221], ["Sr", "2i", 0.0093, 0.1242, 0.7761], ["Sr", "2i", 0.4921, 0.6184, 0.7646], ["Sr", "2i", 0.4944, 0.8783, 0.2348], ["Fe", "2i", 0.1987, 0.9769, 0.4986], ["Fe", "2i", 0.2512, 0.2453, 0.0095], ["Fe", "2i", 0.252, 0.746, 0.0086], ["O", "2i", 0.005, 0.2412, 0.0179], ["O", "2i", 0.0273, 0.1568, 0.4979], ["O", "2i", 0.2495, 0.6216, 0.2352], ["O", "2i", 0.253, 0.3532, 0.7811], ["O", "2i", 0.2499, 0.9836, 0.0122], ["O", "2i", 0.252, 0.5176, 0.9909], ["O", "2i", 0.2564, 0.9194, 0.7179], ["O", "2i", 0.2503, 0.1383, 0.2643], ["O", "2i", 0.34, 0.7953, 0.4989], ["O", "2i", 0.4949, 0.2399, 0.0179]], "relaxed_in": "r²SCAN+U (U = 2.5 eV on Fe)", "starting_structure": "a calculated one from the Materials Project"}, "values": {"filled_shells": {"Fe 3d": {"electrons_per_atom": 5.7, "centre_eV": -5.77, "lower_mark_eV": -7.2, "upper_mark_eV": -2.2}, "O 2p": {"electrons_per_atom": 5.1, "centre_eV": -2.52, "lower_mark_eV": -5.2, "upper_mark_eV": -0.9}}, "shares_within_0.3_eV_of_the_valence_band_top_percent": {"O 2p": 75, "Fe 3d": 19, "Sr 4d": 1, "the rest": 4}, "shares_within_0.3_eV_of_the_conduction_band_bottom_percent": {"O 2p": 68, "Fe 3d": 25, "Sr 4d": 2, "the rest": 6}, "shares_of_the_highest_filled_state_percent": {"O 2p": 76, "Fe 3d": 20, "Sr 4d": 1, "the rest": 3}, "shares_of_the_lowest_empty_state_percent": {"O 2p": 67, "Fe 3d": 24, "Sr 4d": 3, "the rest": 6}, "other_spins_edge_below_the_valence_band_top_eV": 0.59, "other_spins_edge_above_the_conduction_band_bottom_eV": 0.81, "top_and_bottom_have_opposite_spins": false}, "ground_state": {"method": "r²SCAN+U", "program": "our DFT code", "energy_above_hull_meV_per_atom": 92, "magnetic_order": "ferrimagnetic", "kind_of_order_is_decided_in_this_method": false}, "notes_on_the_results": {"notes": ["The remaining notes are on the crystal's structure and ground state.", "The crystal lies 92 meV per atom above another structure of this formula, one from Alexandria in space group I4/mmm.", "The magnetic order is undecided, since the lowest states are too close to rank with confidence.", "The gap depends on the order: in r²SCAN+U and on the same k-points, another state, with opposed spins and no net moment, has a gap that is 0.10 eV wider.", "In its magnetic order, a distortion shifts atoms by up to 0.02 Å, which is averaged out in the structure that is given.", "The electrons with a U may settle in several states, and this is the lowest that a search found in this cell."]}, "run_times": {"this_property": ["Our DFT code, r²SCAN+U single point with density of states, 2 runs (34 atoms, 4×4×4 k-mesh, 448-point k-mesh for the density of states, spin-polarised): 14 to 22 min each on 16 vCPUs.", "Of these, the runs added for the analysis of the shells (methods run: r²SCAN+U) used 3.6 vCPU-hours.", "Of these, the runs added for the analysis of the band edges (methods run: r²SCAN+U) used 5.8 vCPU-hours.", "A calculation may also rest on runs that weren't added for it."]}}